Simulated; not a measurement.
{"formula": "CuGa(SO4)2", "space_group": "C2/m", "property": "Bader charges", "method": {"name": "r²SCAN, with Bader's analysis of the density", "program": "our DFT code", "known_error": "In our tests on over 100 crystals, our DFT code's and VASP's mean charges of an element differed by 0.01 e in the median, and by about 0.3 e at most, in perchlorates, where our DFT code's match a calculation with all the electrons."}, "notes": ["A Bader charge is not an oxidation state: in a salt it's usually smaller, and in an alloy it also counts how the atoms share the space.", "Our own script averages the atoms' charges, and gives any maximum of the density on a bond between two like atoms of a non-metal or metalloid to those atoms.", "The remaining notes are on the crystal's structure and ground state.", "r²SCAN binds monovalent Cu in oxides too weakly against divalent Cu and the metal, by about 0.1 eV for each Cu atom in our test against measurement. So it makes Cu₂O unstable against CuO and Cu, though the real one is stable.", "r²SCAN puts Cu's and Ag's filled d levels too high, so such a compound's gap is typically 0.8 to 1.5 eV too narrow, and can close."], "values": {"mean_charges_e": {"Cu": 0.8, "Ga": 2.16, "S": 4.12, "O": -1.4}, "mean_basin_volumes_Å3": {"Cu": 16.9, "Ga": 6.7, "S": 3.5, "O": 14.5}}, "structure": {"cell": {"a": 8.051, "b": 5.131, "c": 7.43, "beta": 99.29}, "sites": [["Cu", "2a", 0, 0, 0], ["Ga", "2c", 0, 0, 0.5], ["S", "4i", 0.3256, 0, 0.2922], ["O", "4i", 0.2254, 0, 0.1109], ["O", "4i", 0.226, 0, 0.4422], ["O", "8j", 0.064, 0.2655, 0.6899]], "relaxed_in": "r²SCAN", "starting_structure": "a calculated one, made by putting other elements into a structure from the Materials Project or the Crystallography Open Database and relaxing it with the learned potential PET-OMat"}, "ground_state": {"method": "r²SCAN", "program": "our DFT code", "energy_above_hull_meV_per_atom": 41, "magnetic_order": "none"}, "notes_on_the_results": {"notes": ["The basins leave out 4% of the cell, where the density is under 0.001 electrons per bohr³."]}, "run_times": {"this_property": ["Our DFT code, r²SCAN single point with Bader charges (12 atoms, 256 k-points): 24 s on 4 vCPUs (AMD EPYC)."]}}